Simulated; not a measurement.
{"material": "amorphous Si₅₂Sr₃₅Ca₁₃ oxide", "family": "silicate glasses and oxynitrides", "design": {"base": "Si", "second": "Sr", "second_percent": 35, "third": "Ca", "third_percent": 13, "fourth": null, "fourth_percent": 0, "nitrogen": 0}, "nominal_atomic_percent": {"Ca": 5.16, "O": 60.32, "Si": 20.63, "Sr": 13.89}, "method": "One cell of this glass, which learned potentials quenched from the melt and DFT then relaxed. One cell's values scatter about the glass's. Springs kept the hot anions from pairing. So fast a quench leaves more disorder than a real glass has, and the composition may really crystallise or unmix. VASP then calculated the cells in r²SCAN+rVV10 at one k-point, without spin. A cell counts as relaxed if no force is over 0.15 eV/Å. A learned potential proposes how the ions follow a strain or a field, and directions in which it slides are pinned. That can leave one cell's modulus a fifth too high. The moduli are Voigt's averages, an upper bound. Neighbours are counted within 1.32 times the cation's usual distance to its three nearest anions, and their means are over the cations. The mean bond length averages each kind of bond's median. The formation energy is from the elements' crystals and molecules, whose runs had their own cutoff and k-meshes, with no correction. The electrons' responses are plain r²SCAN's. The spectrum is of independent electrons on a finer mesh, with the empty bands raised by HSE06's shift. Tauc's line is fitted where α is 30,000 to 200,000 per cm, and no gap is given where it ends well below the cells' lowest transitions. The index is at 633 nm, from ε∞ in a finite field, with that spectrum's dispersion.", "check_against_measurements": {"summary": "Against measurements on dense films and bulk glasses of oxides and oxynitrides, this method's mean error, and its root-mean-square error in a change, were: density 1% low and 5% (45 cases); Young's modulus 18% low and 21% (29 cases); index 1% high and 3% (34 cases); dielectric constant κ 3% low and 37% (76 cases); Tauc gap 13% low and 23% (31 cases, and 1 with no value). Over amorphous materials of all sorts, they were 1% high and 2% for 50 bond lengths, and 1% high and 13% for 53 coordination numbers. No formation energy or thermal conductivity was compared.", "properties": {"density": {"bar": "met", "least_change_taken_as_resolved": "12%"}, "Young's modulus": {"bar": "missed, with an error in a change of 21% (23% among films), against a bar of 11% and 64% for predicting no change", "least_change_taken_as_resolved": "26%"}, "refractive index": {"bar": "missed, with an error in a change of 4.1% among films, against a bar of 3.5% and 19% for predicting no change", "least_change_taken_as_resolved": "7%"}, "dielectric constant κ": {"bar": "missed, with an error in a change of 37% (45% among films), against a bar of 15% and 90% for predicting no change", "least_change_taken_as_resolved": "57%"}, "Tauc gap": {"bar": "missed, with an error in a change of 23%, against a bar of 9% and 39% for predicting no change", "least_change_taken_as_resolved": "26%"}, "mean bond length": {"bar": "missed, with an error in a change of 2.7% among films, against a bar of 2% and 22% for predicting no change", "least_change_taken_as_resolved": "4%"}, "mean coordination number": {"bar": "missed, with an error in a change of 13% (15% among films), against a bar of 10% and 69% for predicting no change", "least_change_taken_as_resolved": "17%"}}}, "atoms_in_the_cell": {"Ca": 5, "O": 61, "Si": 21, "Sr": 14}, "density_g_per_cm3": 3.435, "youngs_modulus_gpa": 74.254, "mean_coordination": 5.275, "mean_bond_length_angstrom": 2.181, "formation_energy_ev_per_atom": -3.21, "static_dielectric_constant": 8.058, "refractive_index": 1.642, "tauc_gap_ev": 6.187, "bulk_modulus_gpa": 54.955, "shear_modulus_gpa": 29.124, "electronic_dielectric_constant": 2.652, "hse06_gap_between_levels_at_gamma_ev": 5.752, "failures": [], "structure_from_the_learned_potential": {"cubic_cell_side_angstrom": 11.332, "positions_angstrom": {"Ca": [[5.049, 0.352, 7.509], [8.235, 5.156, 2.24], [4.834, 9.487, 4.761], [8.448, 7.313, 5.556], [10.698, 1.19, 4.075]], "O": [[6.655, 3.71, 1.221], [6.856, 0.013, 8.943], [0.051, 4.552, 10.447], [10.792, 7.237, 5.118], [10.16, 4.77, 3.703], [4.412, 1.107, 9.55], [7.878, 0.446, 4.186], [9.027, 9.772, 8.67], [0.87, 0.549, 5.668], [1.509, 8.242, 10.786], [6.478, 7.603, 1.342], [5.871, 5.093, 7.093], [7.972, 2.866, 7.988], [1.446, 9.405, 6.4], [1.836, 6.133, 4.418], [10.816, 9.12, 0.722], [3.936, 9.334, 2.706], [1.562, 7.934, 2.524], [0.164, 4.785, 5.964], [1.879, 10.186, 1.28], [7.21, 9.704, 2.666], [10.092, 4.042, 1.309], [11.04, 1.953, 0.04], [1.601, 10.076, 3.899], [7.55, 0.461, 1.251], [6.178, 7.719, 4.105], [3.098, 1.222, 3.325], [8.791, 5.074, 5.992], [8.823, 9.488, 5.104], [6.407, 4.485, 3.728], [5.087, 2.482, 6.588], [9.356, 0.877, 9.086], [9.783, 2.739, 5.254], [2.753, 8.549, 8.462], [7.54, 8.392, 10.338], [0.574, 2.834, 2.929], [2.813, 3.008, 10.674], [3.391, 4.472, 6.509], [9.625, 7.175, 9.117], [8.528, 0.244, 6.737], [1.443, 6.83, 6.908], [9.677, 11.05, 2.562], [4.555, 0.886, 1.115], [8.492, 6.245, 0.327], [3.445, 6.036, 2.349], [10.764, 2.852, 8.19], [4.21, 8.425, 10.546], [2.408, 2.154, 8.135], [2.878, 6.252, 9.731], [0.785, 5.472, 2.082], [6.195, 6.121, 10.346], [7.51, 7.719, 7.723], [6.362, 10.472, 5.963], [9.065, 3.246, 10.252], [4.258, 3.346, 2.216], [4.483, 3.681, 8.883], [3.399, 11.053, 5.813], [3.766, 7.944, 6.138], [8.519, 7.33, 3.065], [5.836, 1.933, 3.274], [0.728, 10.835, 10.409]], "Si": [[8.467, 8.248, 8.925], [5.881, 3.477, 2.6], [11.177, 4.186, 2.546], [0.874, 9.612, 0.078], [8.052, 11.154, 2.638], [7.104, 8.053, 2.836], [4.733, 3.943, 7.258], [4.375, 1.643, 2.508], [2.856, 7.838, 9.957], [7.173, 7.033, 11.246], [2.37, 9.382, 2.617], [10.489, 3.425, 11.119], [8.296, 11.193, 8.315], [7.875, 10.702, 5.488], [2.383, 8.179, 6.933], [1.98, 6.36, 2.793], [10.028, 4.308, 5.326], [3.477, 2.389, 9.347], [9.322, 2.521, 8.749], [0.655, 6.316, 5.563], [1.888, 10.655, 5.433]], "Sr": [[4.539, 5.93, 4.707], [7.316, 2.807, 5.612], [5.221, 7.257, 8.352], [8.001, 5.232, 8.512], [6.418, 1.842, 10.828], [4.148, 5.02, 0.137], [1.389, 4.531, 8.428], [9.702, 11.237, 0.038], [1.867, 1.471, 0.932], [10.476, 8.809, 3.291], [10.784, 6.736, 11.168], [2.727, 2.322, 5.484], [0.531, 0.633, 8.243], [5.3, 9.93, 0.67]]}}, "structure_relaxed_by_dft": {"cubic_cell_side_angstrom": 11.311, "positions_angstrom": {"Ca": [[5.037, 0.359, 7.478], [8.214, 5.136, 2.238], [4.828, 9.48, 4.75], [8.437, 7.294, 5.543], [10.68, 1.172, 4.064]], "O": [[6.608, 3.717, 1.217], [6.84, 0.008, 8.921], [0.054, 4.542, 10.436], [10.772, 7.215, 5.101], [10.135, 4.758, 3.704], [4.392, 1.089, 9.521], [7.865, 0.453, 4.17], [9.025, 9.758, 8.66], [0.868, 0.562, 5.664], [1.518, 8.221, 10.777], [6.464, 7.57, 1.338], [5.867, 5.091, 7.067], [7.917, 2.852, 7.987], [1.438, 9.397, 6.41], [1.846, 6.121, 4.41], [10.787, 9.108, 0.709], [3.941, 9.327, 2.698], [1.568, 7.922, 2.512], [0.178, 4.763, 5.95], [1.865, 10.18, 1.281], [7.193, 9.682, 2.65], [10.066, 4.02, 1.317], [11.012, 1.939, 0.032], [1.602, 10.051, 3.905], [7.522, 0.468, 1.237], [6.163, 7.707, 4.105], [3.083, 1.181, 3.334], [8.785, 5.063, 6.005], [8.808, 9.468, 5.079], [6.399, 4.474, 3.733], [5.066, 2.486, 6.562], [9.335, 0.886, 9.071], [9.756, 2.72, 5.241], [2.773, 8.528, 8.458], [7.546, 8.375, 10.325], [0.586, 2.827, 2.938], [2.816, 3.008, 10.661], [3.377, 4.484, 6.51], [9.622, 7.154, 9.091], [8.532, 0.244, 6.72], [1.44, 6.819, 6.905], [9.659, 11.031, 2.545], [4.54, 0.892, 1.11], [8.484, 6.217, 0.33], [3.457, 6.022, 2.341], [10.718, 2.876, 8.155], [4.222, 8.368, 10.552], [2.396, 2.169, 8.113], [2.869, 6.22, 9.708], [0.781, 5.465, 2.082], [6.198, 6.103, 10.3], [7.499, 7.716, 7.704], [6.355, 10.465, 5.951], [9.036, 3.248, 10.238], [4.222, 3.332, 2.251], [4.497, 3.666, 8.871], [3.398, 11.036, 5.817], [3.76, 7.939, 6.121], [8.504, 7.305, 3.06], [5.827, 1.92, 3.277], [0.733, 10.817, 10.373]], "Si": [[8.465, 8.235, 8.908], [5.851, 3.467, 2.608], [11.155, 4.177, 2.549], [0.874, 9.596, 0.071], [8.033, 11.135, 2.624], [7.087, 8.031, 2.828], [4.725, 3.944, 7.245], [4.358, 1.623, 2.52], [2.861, 7.805, 9.95], [7.166, 7.009, 11.219], [2.37, 9.374, 2.614], [10.462, 3.416, 11.102], [8.286, 11.173, 8.296], [7.869, 10.688, 5.47], [2.38, 8.17, 6.931], [1.987, 6.35, 2.783], [10.014, 4.289, 5.326], [3.469, 2.385, 9.328], [9.285, 2.526, 8.733], [0.662, 6.3, 5.553], [1.885, 10.642, 5.434]], "Sr": [[4.542, 5.918, 4.704], [7.295, 2.812, 5.601], [5.213, 7.24, 8.324], [7.989, 5.229, 8.472], [6.398, 1.858, 10.785], [4.16, 5.015, 0.134], [1.385, 4.526, 8.417], [9.676, 11.21, 0.028], [1.871, 1.47, 0.925], [10.456, 8.788, 3.274], [10.766, 6.724, 11.149], [2.695, 2.348, 5.464], [0.518, 0.651, 8.223], [5.293, 9.92, 0.661]]}}, "run_times": ["melt and quench on the learned potential PET-MAD-S 1.6 (with VASP's single points, to correct its pressure), 6 runs (98 to 103 atoms): 4,469 to 6,428 s each on 4 vCPUs (AMD EPYC).", "r²SCAN+rVV10 relaxation in VASP, 6 runs (98 to 103 atoms): 410 to 1,297 s each on 16 vCPUs (AMD EPYC).", "r²SCAN response to a field in VASP, 4 runs (98 to 101 atoms): 1,320 to 2,485 s each on 16 vCPUs (AMD EPYC, Intel Xeon).", "r²SCAN+rVV10 force constants in VASP, 4 runs (98 to 101 atoms): 682 to 1,134 s each on 16 vCPUs (AMD EPYC).", "r²SCAN+rVV10 elastic constants in VASP, 5 runs (98 to 101 atoms): 797 to 1,957 s each on 16 vCPUs (AMD EPYC).", "HSE06 levels in VASP, 4 runs (98 to 101 atoms): 187 to 244 s each on 16 vCPUs (AMD EPYC, Intel Xeon).", "r²SCAN optical spectrum in VASP, 4 runs (98 to 101 atoms): 752 to 1,044 s each on 16 vCPUs (AMD EPYC, Intel Xeon).", "r²SCAN+rVV10 elastic constants in VASP, with no result: 1,032 s on 16 vCPUs (AMD EPYC)."]}